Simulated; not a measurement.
{"material": "amorphous SiO₂/largely crystalline HfO₂ with an oxide layer of 75% Mo and 25% Sc", "family": "dipole layers between amorphous silica and largely crystalline hafnia", "design": {"dopant": "Sc", "codopant": "Mo", "share": 75}, "added_cations_1e14_per_cm2": {"Mo": 5.44, "Sc": 1.81}, "method": "Learned potentials made this structure. NEP89 quenched the two films, and PET-MAD relaxed them, and then, with every mass set to 25 u, melted the middle of the stack at 5000 K, held it at 3200 K for 4.5 ps, cooled it to 1400 K in 9 ps and then to 100 K, and relaxed it. r²SCAN at 500 eV (PAW, Γ point, dipole correction) then relaxed it for up to 12 steps, towards 0.12 eV/Å. Atoms tagged 0 stayed where the potentials put them, and those tagged 2 moved as one body. The undoped stacks' and crystalline oxides' values were calculated beforehand in the DFT code, with the same PAW files. A threshold shift is the vacuum step of a blank, which is the same stack with a layer of HfO₂, less this stack's.", "check_against_measurements": "This method missed its check: for six elements, differences between mean shifts were 0.32 V off, where 0.25 was allowed and predicting no change gives 0.44. That supports a large change's direction, and not its size. The other quantities are unchecked. No measured shift was compared for Mo. Measured with Sc alone, in other stacks: −0.05 V for a whole film of its oxide, with fixed charge taken out (Adachi et al., ECS Transactions 11(4), 157, 2007).", "limits": "There is no silicon channel, gate metal or fixed charge, and the layer was put at the interface by hand. The potentials have no explicit long-range electrostatics. PET-MAD's energies favour large dipoles more than r²SCAN's do, so it probably exaggerates differences between layers. The slab's free faces can set its gap. The melt's height is fixed by an assumed volume for each oxide, which the added thickness mostly repeats.", "note": "This is one small glass. Its step scatters from glass to glass by 0.6 to 1.2 V, depending on the layer, so only the mean of many is a prediction. A state's shares are as the DFT code divides it among the atoms, and another division would give other shares.", "zero_of_the_shifts": "The blank only adds HfO₂ to HfO₂, which should shift nothing, yet its vacuum step lies 0.26 ± 0.05 V from that of the stack with no layer, for an unknown cause. So the zero of these shifts is unsure by about that much, and those from the blank were mostly more negative than the measured ones. This layer's mean shift is negative from the blank and positive from the stack with no layer, so the calculation doesn't show which way it moves a threshold.", "threshold_shift_of_all_cells_V": {"mean": -0.142, "standard_error": 0.07, "cells": 127, "mean_from_the_stack_with_no_layer": 0.121}, "r2SCAN": {"vacuum_step_hafnia_less_silica_eV": -1.809, "slab_gap_eV": 2.079, "highest_filled_state_shares": {"Si": 0.0, "O": 0.93, "Hf": 0.06, "Sc": 0.0, "Mo": 0.01}, "lowest_empty_state_shares": {"Si": 0.0, "O": 0.35, "Hf": 0.04, "Sc": 0.01, "Mo": 0.61}, "threshold_shift_V": 0.416, "largest_force_left_eV_per_angstrom": 0.119, "dopants": {"Mo": {"effective_coordination_number": 4.22, "oxygen_bond_angstrom": 1.812, "share_of_its_oxygens_on_Si": 0.11, "share_of_its_oxygens_on_Hf": 0.56}, "Sc": {"effective_coordination_number": 4.74, "oxygen_bond_angstrom": 2.038, "share_of_its_oxygens_on_Si": 0.1, "share_of_its_oxygens_on_Hf": 0.6}}, "Si_O_Si_bridges": 46, "oxygens_on_one_Si": 4, "O_O_bonds": 0}, "structure_from_the_learned_potentials": {"cell_angstrom": [10.5, 10.5, 30.0], "elements": "Si O O O O O O O O O Si Si O Si O O O O O Si O O Si Si Si O O Si O O O O O Si Si Si Si O O O Si O Si O O Si O Si O O O O O O O Si Si O O Si O Si Si O O Si O O O O O Si Hf Hf O Hf Hf O O O Hf O Hf O O O O O O O O O O O Hf Hf O O O O O O O O O O O Hf O O O Hf O Hf Hf O Hf O O Hf O Hf Hf O O Hf O O Hf O O Hf Hf O Hf O O O Hf O Hf O O Hf O Sc Sc O O O O O O O Mo O O O Mo O Mo Mo O Mo O O O O O O O Mo O", "tags": "01001000000011111010000110011010001111010101011010101011001001100001111011121212221222222221112211222112122112121211121212221112211121211112122111111111111111111111111111111", "positions_angstrom": [[1.001, 0.464, 6.138], [0.924, 9.226, 9.876], [0.733, 9.462, 5.511], [10.414, 1.648, 5.796], [2.923, 7.566, 10.454], [9.079, 9.995, 8.475], [3.467, 5.588, 7.35], [7.79, 6.24, 5.15], [2.524, 7.428, 5.525], [0.857, 7.606, 7.463], [3.625, 1.691, 6.601], [9.263, 5.832, 5.732], [9.001, 2.198, 12.192], [4.449, 8.042, 10.338], [6.223, 1.962, 12.229], [0.456, 0.848, 13.032], [7.532, 6.801, 11.461], [1.061, 4.887, 7.699], [2.461, 9.433, 12.157], [0.24, 6.236, 8.092], [2.949, 3.075, 7.088], [9.174, 3.035, 7.829], [0.988, 7.881, 5.86], [8.116, 5.343, 11.11], [2.376, 3.725, 11.082], [4.939, 6.402, 5.201], [7.831, 2.153, 5.772], [10.484, 1.651, 11.721], [0.269, 6.338, 9.674], [4.55, 7.909, 7.282], [4.673, 1.417, 10.252], [6.599, 3.22, 7.829], [0.977, 0.293, 7.744], [2.572, 4.368, 7.962], [7.554, 2.651, 11.633], [0.083, 10.371, 9.072], [0.501, 6.02, 11.255], [7.416, 9.14, 10.37], [10.41, 6.859, 5.14], [3.23, 5.869, 17.304], [3.802, 6.824, 6.317], [7.672, 2.368, 10.033], [9.294, 2.764, 6.206], [8.058, 4.86, 9.537], [5.089, 1.95, 5.934], [6.895, 8.266, 11.633], [2.77, 3.964, 9.513], [7.906, 3.385, 8.806], [1.122, 2.745, 11.335], [3.947, 0.714, 7.835], [4.062, 0.731, 12.862], [9.305, 6.053, 7.357], [10.294, 0.931, 10.261], [6.349, 5.993, 7.312], [1.824, 5.162, 11.593], [4.647, 1.825, 11.821], [7.565, 9.588, 8.805], [6.233, 4.165, 5.375], [0.706, 7.5, 11.892], [6.339, 5.727, 5.705], [6.504, 0.295, 8.58], [4.935, 0.385, 9.051], [1.713, 8.492, 11.083], [2.498, 0.951, 5.69], [7.126, 8.416, 7.786], [6.422, 2.822, 6.242], [9.533, 4.225, 5.48], [9.635, 5.291, 11.662], [5.444, 7.038, 9.53], [3.702, 3.165, 11.851], [4.468, 9.451, 9.591], [5.906, 7.376, 8.017], [1.98, 3.264, 20.688], [8.759, 3.031, 20.709], [7.203, 0.9, 17.852], [8.833, 7.062, 24.431], [5.29, 8.135, 20.725], [1.829, 8.316, 22.847], [5.603, 9.312, 19.008], [1.832, 0.341, 23.042], [3.582, 9.728, 23.331], [5.332, 8.316, 22.849], [7.083, 5.597, 19.569], [0.085, 5.912, 24.855], [3.582, 3.105, 24.802], [8.832, 5.589, 23.045], [0.082, 8.352, 24.804], [5.33, 3.065, 22.846], [7.078, 3.104, 24.801], [7.081, 8.354, 24.807], [3.583, 0.665, 24.855], [2.279, 10.153, 14.953], [3.46, 1.812, 21.239], [1.571, 7.29, 15.746], [3.582, 4.477, 23.331], [0.082, 9.726, 23.333], [0.038, 3.946, 21.167], [3.623, 6.997, 20.689], [0.083, 3.103, 24.8], [7.081, 0.664, 24.86], [1.832, 3.066, 22.846], [5.299, 6.702, 15.761], [1.324, 1.411, 20.082], [3.583, 5.914, 24.858], [3.702, 4.401, 21.274], [8.831, 8.316, 22.849], [5.334, 0.34, 23.041], [1.744, 8.928, 17.369], [6.812, 0.995, 14.788], [5.331, 5.591, 23.042], [1.731, 5.694, 19.753], [7.082, 9.727, 23.335], [2.117, 8.946, 19.36], [1.834, 7.061, 24.429], [5.099, 2.879, 20.627], [9.467, 1.661, 19.122], [9.012, 8.461, 17.356], [8.831, 0.34, 23.046], [10.482, 9.676, 16.666], [5.333, 1.812, 24.429], [7.076, 7.025, 20.962], [8.832, 1.812, 24.431], [5.332, 7.062, 24.431], [7.08, 5.915, 24.855], [7.042, 9.594, 21.173], [3.085, 0.382, 19.835], [7.079, 1.743, 20.542], [0.083, 0.664, 24.856], [1.833, 1.813, 24.429], [10.178, 6.804, 20.619], [3.785, 9.576, 21.21], [1.6, 7.672, 20.812], [7.081, 4.477, 23.331], [0.074, 9.235, 21.229], [0.083, 4.477, 23.33], [8.415, 6.84, 18.542], [7.146, 4.23, 21.212], [8.729, 4.378, 19.217], [8.801, 8.335, 20.744], [1.835, 5.591, 23.039], [10.37, 5.614, 18.906], [3.578, 8.355, 24.801], [8.831, 3.066, 22.847], [3.759, 5.401, 19.202], [0.833, 3.494, 18.62], [5.454, 8.117, 17.262], [0.308, 0.433, 14.919], [7.161, 9.001, 16.399], [3.627, 8.531, 16.871], [0.296, 7.52, 18.016], [7.302, 4.226, 11.936], [8.416, 9.492, 19.051], [5.253, 8.211, 11.75], [10.39, 5.071, 16.881], [6.772, 0.289, 19.347], [3.319, 3.371, 19.156], [8.985, 10.066, 14.666], [9.111, 7.268, 15.614], [7.231, 9.886, 14.681], [0.146, 1.837, 16.475], [3.509, 9.61, 13.767], [0.068, 6.228, 15.545], [0.139, 5.354, 14.119], [3.535, 6.484, 15.566], [4.986, 1.147, 19.393], [3.256, 5.093, 14.671], [5.458, 6.795, 18.876], [1.988, 0.523, 17.904], [3.353, 7.812, 14.062], [5.583, 4.307, 19.201], [7.278, 9.021, 13.009], [0.504, 1.81, 18.221], [5.104, 9.566, 14.589]]}, "structure_after_r2SCAN": {"cell_angstrom": [10.5, 10.5, 30.0], "elements": "Si O O O O O O O O O Si Si O Si O O O O O Si O O Si Si Si O O Si O O O O O Si Si Si Si O O O Si O Si O O Si O Si O O O O O O O Si Si O O Si O Si Si O O Si O O O O O Si Hf Hf O Hf Hf O O O Hf O Hf O O O O O O O O O O O Hf Hf O O O O O O O O O O O Hf O O O Hf O Hf Hf O Hf O O Hf O Hf Hf O O Hf O O Hf O O Hf Hf O Hf O O O Hf O Hf O O Hf O Sc Sc O O O O O O O Mo O O O Mo O Mo Mo O Mo O O O O O O O Mo O", "tags": "01001000000011111010000110011010001111010101011010101011001001100001111011121212221222222221112211222112122112121211121212221112211121211112122111111111111111111111111111111", "positions_angstrom": [[1.001, 0.464, 6.138], [0.938, 9.24, 9.883], [0.733, 9.462, 5.511], [10.414, 1.648, 5.796], [2.955, 7.571, 10.441], [9.079, 9.995, 8.475], [3.467, 5.588, 7.35], [7.79, 6.24, 5.15], [2.524, 7.428, 5.525], [0.857, 7.606, 7.463], [3.625, 1.691, 6.601], [9.263, 5.832, 5.732], [9.042, 2.165, 12.19], [4.476, 8.062, 10.338], [6.251, 1.976, 12.202], [0.612, 0.857, 12.896], [7.525, 6.791, 11.462], [1.061, 4.887, 7.699], [2.528, 9.429, 12.14], [0.24, 6.236, 8.092], [2.949, 3.075, 7.088], [9.174, 3.035, 7.829], [0.988, 7.881, 5.86], [8.139, 5.346, 11.109], [2.401, 3.751, 11.057], [4.939, 6.402, 5.201], [7.831, 2.153, 5.772], [10.525, 1.678, 11.65], [0.27, 6.368, 9.671], [4.55, 7.909, 7.282], [4.687, 1.445, 10.227], [6.599, 3.22, 7.829], [0.977, 0.293, 7.744], [2.572, 4.368, 7.962], [7.6, 2.648, 11.632], [0.085, 10.364, 9.057], [0.529, 6.04, 11.243], [7.453, 9.138, 10.359], [10.41, 6.859, 5.14], [3.574, 5.73, 17.033], [3.802, 6.824, 6.317], [7.703, 2.368, 10.034], [9.294, 2.764, 6.206], [8.06, 4.856, 9.543], [5.089, 1.95, 5.934], [6.943, 8.276, 11.62], [2.828, 3.98, 9.503], [7.906, 3.385, 8.806], [1.102, 2.82, 11.246], [3.947, 0.714, 7.835], [4.136, 0.714, 12.82], [9.305, 6.053, 7.357], [10.302, 0.957, 10.209], [6.349, 5.993, 7.312], [1.869, 5.197, 11.554], [4.68, 1.845, 11.791], [7.565, 9.588, 8.805], [6.233, 4.165, 5.375], [0.744, 7.517, 11.887], [6.339, 5.727, 5.705], [6.504, 0.295, 8.58], [4.939, 0.394, 9.042], [1.752, 8.505, 11.07], [2.498, 0.951, 5.69], [7.126, 8.416, 7.786], [6.422, 2.822, 6.242], [9.533, 4.225, 5.48], [9.657, 5.324, 11.659], [5.468, 7.054, 9.539], [3.697, 3.154, 11.854], [4.473, 9.468, 9.596], [5.906, 7.376, 8.017], [2.327, 3.24, 20.443], [9.109, 3.033, 20.468], [7.582, 0.909, 17.622], [9.185, 7.057, 24.18], [5.63, 8.13, 20.475], [2.182, 8.311, 22.595], [5.935, 9.317, 18.763], [2.185, 0.337, 22.79], [3.934, 9.723, 23.079], [5.684, 8.311, 22.597], [7.426, 5.586, 19.321], [0.438, 5.907, 24.603], [3.934, 3.1, 24.55], [9.185, 5.585, 22.794], [0.434, 8.347, 24.552], [5.683, 3.061, 22.594], [7.43, 3.099, 24.55], [7.434, 8.35, 24.555], [3.936, 0.66, 24.604], [2.472, 10.03, 14.924], [3.811, 1.792, 20.989], [1.89, 7.182, 15.529], [3.935, 4.472, 23.079], [0.434, 9.722, 23.082], [0.39, 3.956, 20.92], [3.969, 6.994, 20.455], [0.435, 3.099, 24.548], [7.434, 0.66, 24.608], [2.185, 3.062, 22.594], [5.604, 6.694, 15.499], [1.679, 1.391, 19.853], [3.935, 5.91, 24.606], [4.043, 4.393, 21.02], [9.184, 8.312, 22.597], [5.686, 0.336, 22.79], [2.036, 8.928, 17.093], [6.862, 1.074, 14.71], [5.683, 5.586, 22.791], [2.079, 5.733, 19.467], [7.434, 9.722, 23.084], [2.445, 8.941, 19.09], [2.186, 7.057, 24.177], [5.444, 2.857, 20.371], [9.807, 1.646, 18.952], [9.291, 8.422, 17.081], [9.184, 0.335, 22.795], [10.726, 9.674, 16.444], [5.685, 1.807, 24.178], [7.428, 7.034, 20.694], [9.184, 1.808, 24.179], [5.684, 7.057, 24.18], [7.433, 5.91, 24.604], [7.389, 9.606, 20.928], [3.448, 0.374, 19.567], [7.42, 1.736, 20.28], [0.435, 0.66, 24.604], [2.186, 1.809, 24.177], [10.518, 6.817, 20.355], [4.126, 9.569, 20.95], [1.957, 7.678, 20.55], [7.433, 4.473, 23.079], [0.417, 9.251, 20.972], [0.436, 4.473, 23.078], [8.731, 6.808, 18.253], [7.498, 4.23, 20.966], [9.078, 4.376, 18.989], [9.161, 8.342, 20.508], [2.187, 5.587, 22.787], [10.71, 5.612, 18.659], [3.93, 8.35, 24.549], [9.184, 3.061, 22.595], [4.1, 5.385, 18.956], [1.18, 3.487, 18.404], [5.747, 8.084, 17.03], [0.538, 0.446, 14.775], [7.429, 9.004, 16.211], [3.904, 8.42, 16.707], [0.593, 7.519, 17.746], [7.365, 4.218, 11.957], [8.72, 9.467, 18.806], [5.298, 8.279, 11.743], [10.661, 5.033, 16.655], [7.139, 0.274, 19.104], [3.667, 3.35, 18.919], [9.131, 10.281, 14.535], [9.435, 7.27, 15.322], [7.4, 10.001, 14.567], [0.422, 1.859, 16.297], [3.699, 9.559, 13.678], [0.36, 6.18, 15.317], [0.446, 5.257, 13.922], [3.855, 6.396, 15.322], [5.343, 1.137, 19.128], [3.655, 5.019, 14.389], [5.777, 6.782, 18.64], [2.302, 0.527, 17.659], [3.611, 7.75, 13.866], [5.929, 4.298, 18.964], [7.423, 9.037, 12.956], [0.831, 1.799, 18.022], [5.287, 9.563, 14.518]]}, "run_times": ["melt and quench of 2 cells with the learned potential PET-MAD, 64 runs (173 atoms): 3,276 to 6,754 s each on 4 vCPUs (AMD EPYC).", "r²SCAN relaxation, 128 runs (173 atoms): 110 to 1,056 s each on 16 vCPUs (AMD EPYC, Intel Xeon).", "HSE06 single point, 4 runs (173 atoms): 512 to 878 s each on 16 vCPUs (AMD EPYC, Intel Xeon)."]}